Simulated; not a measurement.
{"material": "amorphous SiO₂/largely crystalline HfO₂ with an oxide layer of 75% Sr and 25% Sn", "family": "dipole layers between amorphous silica and largely crystalline hafnia", "design": {"dopant": "Sr", "codopant": "Sn", "share": 25}, "added_cations_1e14_per_cm2": {"Sn": 1.81, "Sr": 5.44}, "method": "Learned potentials made this structure. NEP89 quenched the two films, and PET-MAD relaxed them, and then, with every mass set to 25 u, melted the middle of the stack at 5000 K, held it at 3200 K for 4.5 ps, cooled it to 1400 K in 9 ps and then to 100 K, and relaxed it. r²SCAN at 500 eV (PAW, Γ point, dipole correction) then relaxed it for up to 12 steps, towards 0.12 eV/Å. Atoms tagged 0 stayed where the potentials put them, and those tagged 2 moved as one body. The undoped stacks' and crystalline oxides' values were calculated beforehand in the DFT code, with the same PAW files. A threshold shift is the vacuum step of a blank, which is the same stack with a layer of HfO₂, less this stack's.", "check_against_measurements": "This method missed its check: for six elements, differences between mean shifts were 0.32 V off, where 0.25 was allowed and predicting no change gives 0.44. That supports a large change's direction, and not its size. The other quantities are unchecked. No measured shift was compared for Sn. Measured with Sr alone, in other stacks: the most negative of five caps of unknown dose (Kirsch et al., Applied Physics Letters, 2008), whose shifts were 0.25 to 0.6 V in size (Sivasubramani et al., VLSI Symposium 2007).", "limits": "There is no silicon channel, gate metal or fixed charge, and the layer was put at the interface by hand. The potentials have no explicit long-range electrostatics. PET-MAD's energies favour large dipoles more than r²SCAN's do, so it probably exaggerates differences between layers. The slab's free faces can set its gap. The melt's height is fixed by an assumed volume for each oxide, which the added thickness mostly repeats.", "note": "This is one small glass. Its step scatters from glass to glass by 0.6 to 1.2 V, depending on the layer, so only the mean of many is a prediction. A state's shares are as the DFT code divides it among the atoms, and another division would give other shares.", "zero_of_the_shifts": "The blank only adds HfO₂ to HfO₂, which should shift nothing, yet its vacuum step lies 0.26 ± 0.05 V from that of the stack with no layer, for an unknown cause. So the zero of these shifts is unsure by about that much, and those from the blank were mostly more negative than the measured ones.", "threshold_shift_of_all_cells_V": {"mean": -0.89, "standard_error": 0.088, "cells": 121, "mean_from_the_stack_with_no_layer": -0.623}, "r2SCAN": {"vacuum_step_hafnia_less_silica_eV": -0.558, "slab_gap_eV": 3.819, "highest_filled_state_shares": {"Si": 0.0, "O": 0.94, "Hf": 0.05, "Sr": 0.0, "Sn": 0.0}, "lowest_empty_state_shares": {"Si": 0.07, "O": 0.59, "Hf": 0.04, "Sr": 0.05, "Sn": 0.24}, "threshold_shift_V": -0.982, "largest_force_left_eV_per_angstrom": 0.535, "dopants": {"Sn": {"effective_coordination_number": 5.22, "oxygen_bond_angstrom": 2.064, "share_of_its_oxygens_on_Si": 0.36, "share_of_its_oxygens_on_Hf": 0.55}, "Sr": {"effective_coordination_number": 5.86, "oxygen_bond_angstrom": 2.565, "share_of_its_oxygens_on_Si": 0.41, "share_of_its_oxygens_on_Hf": 0.63}}, "Si_O_Si_bridges": 42, "oxygens_on_one_Si": 12, "O_O_bonds": 0}, "structure_from_the_learned_potentials": {"cell_angstrom": [10.5, 10.5, 29.0], "elements": "Si O Si O O O O Si Si Si O Si Si O O O O O Si O O O Si Si O O Si O O Si Si O Si O O O O O Si O O Si O O O O O Si Si O O O O Si Si O O O O O O Si Si O O O O Si O Si O O O Hf Hf O Hf Hf O Hf Hf O O O O O O O O O Hf Hf Hf O O O O O O O Hf Hf Hf Hf O O O O Hf O O O Hf O O Hf O O O O O Hf O O O O O Hf O O O O Hf O Hf Hf Hf Hf O O O O O Hf O Sr O Sr O O O Sr O Sn Sn O O Sr O O Sr Sr", "tags": "111110010000110110011101010101100001001110000101001011000001110010111011222111211211211111222111121211121212111112122212112122121112111112111221111111111111111111", "positions_angstrom": [[6.586, 6.361, 9.758], [0.116, 0.042, 12.237], [3.476, 4.324, 12.107], [3.282, 0.742, 12.502], [7.066, 0.672, 9.416], [4.228, 0.771, 5.982], [3.615, 0.023, 8.336], [1.119, 3.626, 10.672], [8.544, 1.323, 6.097], [1.654, 8.799, 6.602], [7.317, 7.693, 6.079], [6.32, 3.353, 6.134], [8.087, 6.647, 12.281], [6.826, 3.006, 10.446], [10.498, 6.438, 8.523], [8.842, 8.082, 11.956], [1.488, 3.683, 9.095], [3.289, 8.769, 6.433], [4.272, 9.977, 6.951], [6.109, 7.843, 10.24], [3.39, 5.173, 13.497], [9.168, 5.677, 13.044], [1.027, 1.058, 5.813], [6.166, 2.069, 9.25], [3.034, 5.487, 7.999], [4.683, 1.723, 9.995], [7.544, 6.204, 6.721], [7.643, 5.902, 10.895], [8.376, 9.32, 7.962], [4.472, 0.784, 11.373], [6.372, 2.812, 12.043], [3.107, 3.1, 7.108], [0.102, 6.146, 6.943], [7.594, 2.522, 5.549], [7.888, 10.376, 5.682], [0.028, 2.402, 10.896], [9.104, 5.886, 6.414], [1.35, 9.315, 8.143], [2.79, 0.325, 14.07], [9.702, 10.49, 9.923], [3.138, 5.284, 10.814], [2.081, 4.222, 7.643], [1.308, 1.248, 7.418], [0.946, 4.78, 6.636], [2.177, 1.953, 5.035], [0.851, 4.678, 13.826], [8.712, 1.345, 7.742], [4.623, 8.175, 10.859], [7.343, 9.203, 6.682], [6.665, 4.953, 6.141], [5.847, 1.197, 12.212], [1.139, 9.95, 5.555], [4.575, 9.773, 10.845], [3.708, 5.91, 9.437], [8.544, 0.18, 8.866], [5.803, 9.532, 7.074], [6.145, 2.661, 7.612], [0.892, 7.412, 6.293], [7.179, 6.339, 8.3], [4.96, 3.671, 12.178], [2.252, 1.68, 14.802], [0.271, 0.818, 10.868], [2.012, 0.276, 8.53], [4.918, 3.121, 5.297], [4.494, 7.637, 12.349], [10.025, 1.533, 5.453], [1.688, 0.56, 10.075], [0.269, 5.644, 12.696], [5.258, 5.456, 9.552], [3.613, 2.255, 5.808], [3.563, 7.531, 9.746], [0.845, 7.182, 12.592], [2.123, 9.707, 22.116], [9.129, 8.036, 23.247], [0.39, 5.599, 21.638], [0.46, 6.418, 19.697], [9.157, 2.745, 21.036], [1.953, 5.438, 15.429], [9.139, 4.61, 22.144], [10.428, 5.521, 17.795], [5.626, 7.918, 19.532], [7.38, 6.791, 23.374], [4.144, 10.276, 14.812], [7.423, 1.124, 20.84], [5.627, 1.644, 22.821], [9.087, 8.967, 14.675], [3.876, 8.961, 19.814], [0.795, 3.971, 16.581], [7.318, 3.669, 20.473], [0.546, 0.927, 16.959], [3.87, 0.308, 22.654], [7.371, 0.308, 22.665], [5.627, 8.044, 23.24], [0.677, 9.064, 19.273], [3.873, 3.661, 20.595], [7.316, 1.948, 17.174], [0.308, 1.131, 20.851], [3.882, 9.23, 23.957], [7.221, 9.114, 19.785], [9.13, 1.64, 22.837], [0.114, 0.586, 18.874], [4.903, 6.56, 14.139], [3.915, 0.435, 18.841], [3.89, 5.603, 21.637], [5.77, 8.237, 15.09], [2.129, 1.644, 22.819], [7.367, 6.544, 19.738], [2.118, 7.137, 21.44], [4.378, 5.531, 17.49], [3.763, 1.112, 20.84], [5.325, 7.334, 17.585], [5.56, 1.624, 19.248], [2.163, 2.658, 21.036], [5.64, 4.616, 22.134], [3.309, 4.114, 16.408], [0.369, 0.306, 22.664], [5.62, 7.136, 21.434], [3.879, 6.789, 23.377], [5.594, 5.361, 15.552], [0.375, 9.226, 23.965], [3.814, 1.443, 17.105], [7.284, 0.532, 18.753], [7.369, 9.229, 23.965], [9.006, 1.915, 19.086], [2.139, 4.614, 22.135], [0.38, 6.785, 23.383], [5.801, 4.32, 18.05], [7.395, 5.6, 21.636], [9.344, 4.472, 19.066], [5.566, 9.927, 17.863], [0.365, 6.513, 15.818], [5.629, 9.709, 22.105], [2.042, 2.267, 16.749], [9.008, 9.901, 18.325], [7.726, 3.684, 18.19], [8.978, 8.033, 19.531], [5.593, 2.666, 21.031], [2.126, 8.039, 23.245], [2.312, 3.228, 11.735], [9.276, 7.237, 17.769], [0.453, 3.624, 20.74], [9.132, 7.133, 21.439], [9.123, 9.703, 22.119], [2.237, 7.654, 19.321], [7.369, 3.043, 13.247], [6.811, 9.452, 13.339], [3.412, 6.987, 15.505], [0.429, 8.896, 16.523], [2.149, 6.226, 17.762], [6.895, 6.83, 13.327], [8.539, 4.678, 16.644], [0.284, 7.894, 10.074], [0.415, 5.005, 11.199], [10.457, 8.866, 13.315], [4.406, 8.905, 16.378], [3.999, 6.26, 19.612], [1.655, 9.608, 14.199], [5.397, 2.757, 15.806], [2.029, 1.716, 18.972], [2.806, 9.198, 17.539], [9.332, 3.462, 14.753], [7.69, 6.867, 15.953]]}, "structure_after_r2SCAN": {"cell_angstrom": [10.5, 10.5, 29.0], "elements": "Si O Si O O O O Si Si Si O Si Si O O O O O Si O O O Si Si O O Si O O Si Si O Si O O O O O Si O O Si O O O O O Si Si O O O O Si Si O O O O O O Si Si O O O O Si O Si O O O Hf Hf O Hf Hf O Hf Hf O O O O O O O O O Hf Hf Hf O O O O O O O Hf Hf Hf Hf O O O O Hf O O O Hf O O Hf O O O O O Hf O O O O O Hf O O O O Hf O Hf Hf Hf Hf O O O O O Hf O Sr O Sr O O O Sr O Sn Sn O O Sr O O Sr Sr", "tags": "111110010000110110011101010101100001001110000101001011000001110010111011222111211211211111222111121211121212111112122212112122121112111112111221111111111111111111", "positions_angstrom": [[6.553, 6.406, 9.735], [0.138, -0.06, 12.16], [3.466, 4.564, 12.043], [3.249, 0.988, 12.269], [7.096, 0.724, 9.448], [4.228, 0.771, 5.982], [3.615, 0.023, 8.336], [1.098, 3.653, 10.652], [8.544, 1.323, 6.097], [1.654, 8.799, 6.602], [7.317, 7.693, 6.079], [6.32, 3.353, 6.134], [8.113, 6.777, 12.139], [6.851, 3.131, 10.378], [10.498, 6.438, 8.523], [8.859, 8.155, 11.726], [1.49, 3.665, 9.08], [3.289, 8.769, 6.433], [4.272, 9.977, 6.951], [6.153, 7.942, 10.112], [3.443, 5.462, 13.413], [9.177, 5.846, 12.967], [1.027, 1.058, 5.813], [6.21, 2.138, 9.228], [3.034, 5.487, 7.999], [4.703, 1.845, 9.876], [7.544, 6.204, 6.721], [7.569, 5.899, 10.874], [8.376, 9.32, 7.962], [4.508, 0.942, 11.259], [6.358, 3.019, 11.968], [3.107, 3.1, 7.108], [0.102, 6.146, 6.943], [7.594, 2.522, 5.549], [7.888, 10.376, 5.682], [0.081, 2.386, 10.929], [9.104, 5.886, 6.414], [1.35, 9.315, 8.143], [2.83, 0.731, 13.867], [9.74, 10.524, 9.87], [3.06, 5.524, 10.773], [2.081, 4.222, 7.643], [1.308, 1.248, 7.418], [0.946, 4.78, 6.636], [2.177, 1.953, 5.035], [0.887, 4.935, 13.745], [8.712, 1.345, 7.742], [4.652, 8.333, 10.642], [7.343, 9.203, 6.682], [6.665, 4.953, 6.141], [5.851, 1.406, 12.111], [1.139, 9.95, 5.555], [4.679, 9.924, 10.768], [3.68, 6.042, 9.383], [8.544, 0.18, 8.866], [5.803, 9.532, 7.074], [6.145, 2.661, 7.612], [0.892, 7.412, 6.293], [7.179, 6.339, 8.3], [4.95, 3.892, 12.081], [2.3, 2.14, 14.502], [0.31, 0.803, 10.868], [2.012, 0.276, 8.53], [4.918, 3.121, 5.297], [4.376, 7.709, 12.07], [10.025, 1.533, 5.453], [1.714, 0.568, 10.06], [0.253, 5.754, 12.538], [5.209, 5.534, 9.536], [3.613, 2.255, 5.808], [3.633, 7.689, 9.496], [0.883, 7.247, 12.22], [2.268, 10.421, 21.707], [9.274, 8.75, 22.837], [0.534, 6.313, 21.229], [0.56, 7.15, 19.341], [9.317, 3.479, 20.64], [2.042, 6.012, 15.141], [9.283, 5.324, 21.734], [10.498, 6.113, 17.585], [5.775, 8.622, 19.124], [7.524, 7.505, 22.965], [4.234, 10.833, 14.579], [7.555, 1.796, 20.424], [5.772, 2.358, 22.412], [9.129, 9.379, 14.393], [4.026, 9.66, 19.442], [0.872, 4.662, 16.343], [7.442, 4.349, 20.116], [0.486, 1.76, 16.566], [4.015, 1.022, 22.244], [7.516, 1.022, 22.256], [5.771, 8.758, 22.831], [0.795, 9.784, 18.894], [4.012, 4.387, 20.185], [7.53, 2.644, 16.705], [0.456, 1.888, 20.45], [4.026, 9.944, 23.547], [7.372, 9.807, 19.383], [9.274, 2.354, 22.427], [0.225, 1.312, 18.497], [4.996, 7.002, 13.874], [4.069, 1.102, 18.463], [4.034, 6.316, 21.227], [5.834, 8.757, 14.66], [2.273, 2.358, 22.409], [7.506, 7.25, 19.317], [2.263, 7.851, 21.03], [4.522, 6.134, 17.118], [3.922, 1.85, 20.431], [5.516, 7.954, 17.206], [5.722, 2.316, 18.809], [2.316, 3.39, 20.656], [5.784, 5.33, 21.724], [3.394, 4.683, 16.167], [0.513, 1.02, 22.254], [5.765, 7.85, 21.025], [4.024, 7.503, 22.968], [5.722, 5.84, 15.326], [0.52, 9.94, 23.556], [3.951, 2.021, 16.696], [7.421, 1.193, 18.355], [7.514, 9.943, 23.556], [9.109, 2.616, 18.691], [2.283, 5.328, 21.726], [0.524, 7.499, 22.974], [5.908, 4.969, 17.817], [7.539, 6.314, 21.227], [9.398, 5.157, 18.85], [5.708, 10.549, 17.482], [0.627, 7.461, 14.986], [5.773, 10.423, 21.695], [2.211, 2.897, 16.408], [9.147, 10.581, 17.924], [7.819, 4.329, 17.869], [9.134, 8.727, 19.126], [5.719, 3.367, 20.628], [2.27, 8.753, 22.836], [2.33, 3.433, 11.712], [9.467, 7.885, 17.356], [0.625, 4.358, 20.307], [9.277, 7.847, 21.029], [9.268, 10.417, 21.71], [2.359, 8.361, 18.894], [7.312, 3.245, 13.21], [7.241, 9.794, 12.938], [3.591, 7.443, 15.297], [0.47, 9.658, 16.257], [2.08, 6.888, 17.329], [6.927, 7.132, 13.142], [8.723, 5.299, 16.385], [0.169, 8.044, 9.999], [0.288, 4.972, 11.118], [10.702, 8.775, 13.374], [4.549, 9.461, 16.023], [4.075, 6.966, 19.172], [1.783, 9.987, 14.089], [5.539, 3.308, 15.326], [2.179, 2.326, 18.535], [2.933, 9.755, 17.18], [9.509, 3.508, 14.877], [7.774, 7.422, 15.629]]}, "run_times": ["melt and quench of 2 cells with the learned potential PET-MAD, 64 runs (162 atoms): 2,131 to 4,715 s each on 4 vCPUs (AMD EPYC, Intel Xeon).", "r²SCAN relaxation, 127 runs (162 atoms): 116 to 2,075 s each on 16 vCPUs (AMD EPYC, Intel Xeon).", "HSE06 single point, 3 runs (162 atoms): 518 to 958 s each on 16 vCPUs (AMD EPYC)."]}